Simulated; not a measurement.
{"material": "Al0.75Sc0.25N with Y on 16.7% of the cation sites, as a (0001) film at +3% biaxial strain", "series": ["Wurtzites with 8 Y on cation sites, in a cell of 48 formula units, as a film at +3% strain: the host changes", "Al0.75Sc0.25N with 8 X on cation sites, in a cell of 48 formula units, as a film at +3% strain: the element X changes", "Al0.75Sc0.25N with n Y on cation sites, in a cell of 48 formula units, as a film at +3% strain: the number n changes", "Al0.75Sc0.25N with 8 Y on cation sites, in a cell of 48 formula units, as a film: the strain changes"], "method": "Plane-wave PAW DFT in our DFT code, with static nuclei, in a neutral periodic cell of 48 formula units, Al28Sc12Y8N48. Structures were searched with the learned potential PET-MAD, which also proposed the steps, and relaxed on r²SCAN+rVV10's forces at the k-point (¼, ¼, ¼). Values in r²SCAN, PBEsol and LDA are each relaxed again in that functional, on its own lattice, and HSE06's are single points on the r²SCAN+rVV10 structures. Energies, gaps and charges are taken on four k-points that include Γ, after a search for lower electronic states, which also tries spin in the main method, and in the others if the gap is narrow. A gap is between the last filled and the first empty level there, a defect's included. The smooth cutoff is centred at 570 eV, or 510 eV in HSE06. The film is a bulk cell with no surfaces, whose plane is held at this strain from the same composition's stress-free wurtzite phase (positive is tensile). Its height is free. The cations are in one fixed quasi-random arrangement. Coordinations are Hoppe's effective ones, with their weighted bond lengths. The layered structure is the wurtzite's own cell, relaxed with each column's mean buckling held at zero, so it needn't be a minimum. Two cells' levels are lined up by the mean electrostatic potential at their N atoms. There is no vibrational, surface or interface energy.", "known_errors": ["The checks against measurements give mean differences, for r²SCAN+rVV10 unless another method is named. Our marks were set beforehand. A value's is in brackets, and changes between compositions or stresses have to be within 50% of their size, with 80% going the right way.", "The lattice constant a, against AlScN and GaScN films: 0.8% off on 13 values (mark 1%); the changes are 31% off; 9 of 9 go the right way. This met our marks.", "The ratio c/a, against AlScN, AlBN, GaScN and ZnMgO films: 0.9% off on 20 values (mark 1.5%); the changes are 33% off; 12 of 12 go the right way. This met our marks.", "The HSE06 gap, against AlScN, AlBN, AlYN and ZnMgO films: 12% off on 13 values (mark 10%); the changes are 39% off; 7 of 8 go the right way. This missed our marks.", "The dopant's share past which rock salt is lower than wurtzite, against where it first appears in films: 33% off on 4 values (mark 25%). This missed our marks. It's 49% against 35 to 40% in AlScN, 37% against 58% in ZnMgO, and 19% against 30% in AlCrN.", "Other dopants weren't checked, nor the effects of vacancies or strain.", "VASP's r²SCAN+rVV10 differs by 1% on 7 energies (of 339 meV per formula unit on average).", "In undoped crystals, on 33 energies (of 350 meV per formula unit on average), the differences from the RPA are 3% for r²SCAN+rVV10, 5% for r²SCAN, 9% for PBEsol, 6% for LDA and 4% for HSE06.", "A doped cell's stress-free phases are searched twice, the second time harder. So a lower form may remain.", "Another quasi-random arrangement of the dopants changed 36 energies between phases by 5% on average, and 27 meV per formula unit at most."], "energy_over_the_wurtzite_phase_meV_per_formula_unit": {"layered hexagonal (held flat)": {"r²SCAN+rVV10": 100.4, "r²SCAN": 109.8, "PBEsol": 65.6, "LDA": 60.7, "HSE06": 98.0, "methods_agree_on_the_sign": "yes"}}, "lowest_of_these": {"r²SCAN+rVV10": "wurtzite", "r²SCAN": "wurtzite", "PBEsol": "wurtzite", "LDA": "wurtzite", "HSE06": "wurtzite"}, "changes": {"from": "Al0.75Sc0.25N with Y on 16.7% of the cation sites, as a (0001) film at 0% biaxial strain", "the layered hexagonal (held flat) phase's energy over the wurtzite phase's, in meV per formula unit": {"r²SCAN+rVV10": -136.5, "r²SCAN": -136.6, "PBEsol": -126.3, "LDA": -127.2, "HSE06": -134.9, "methods_agree_on_the_sign": "yes"}, "the wurtzite phase's gap, in eV": {"r²SCAN+rVV10": -0.5, "r²SCAN": -0.46, "PBEsol": -0.62, "LDA": -0.68, "HSE06": -0.53, "methods_agree_on_the_sign": "yes"}, "the wurtzite phase's last filled and first empty levels, in eV": {"HSE06": [0.34, -0.19]}}, "phases": {"wurtzite": {"search": "PET-MAD relaxed 17 starts, of which 17 kept this phase, and r²SCAN+rVV10 refined 1.", "r²SCAN+rVV10": {"a_A": 3.452, "c_A": 4.848, "c_over_a": 1.404, "mean_u": 0.4207, "least_and_most_buckling_of_a_column_A": [0.16, 0.55], "volume_per_cation_site_A3": 25.01, "by_element": {"Al": {"coordination": 3.9, "bond_A": 1.937, "bader_charge_e": 2.48}, "Y": {"coordination": 4.4, "bond_A": 2.255, "bader_charge_e": 1.98}, "Sc": {"coordination": 4.2, "bond_A": 2.129, "bader_charge_e": 1.9}, "N": {"coordination": 3.6, "bond_A": 1.998, "bader_charge_e": -2.25}}, "mean_stress_in_the_plane_GPa": 6.4}, "r²SCAN": {"a_A": 3.455, "c_A": 4.873}, "PBEsol": {"a_A": 3.459, "c_A": 4.784}, "LDA": {"a_A": 3.435, "c_A": 4.724}, "gap_eV": {"r²SCAN+rVV10": 2.84, "r²SCAN": 2.92, "PBEsol": 2.26, "LDA": 2.16, "HSE06": 3.64}}, "layered hexagonal (held flat)": {"r²SCAN+rVV10": {"a_A": 3.452, "c_A": 4.508, "c_over_a": 1.306, "mean_u": 0.5, "least_and_most_buckling_of_a_column_A": [0.0, 0.0], "volume_per_cation_site_A3": 23.26, "by_element": {"Al": {"coordination": 3.9, "bond_A": 1.947, "bader_charge_e": 2.5}, "Y": {"coordination": 4.7, "bond_A": 2.224, "bader_charge_e": 1.95}, "Sc": {"coordination": 4.6, "bond_A": 2.109, "bader_charge_e": 1.88}, "N": {"coordination": 4.0, "bond_A": 2.011, "bader_charge_e": -2.25}}, "mean_stress_in_the_plane_GPa": -6.0}, "r²SCAN": {"a_A": 3.455, "c_A": 4.524}, "PBEsol": {"a_A": 3.459, "c_A": 4.478}, "LDA": {"a_A": 3.435, "c_A": 4.433}, "gap_eV": {"r²SCAN+rVV10": 1.69, "r²SCAN": 1.73, "PBEsol": 1.28, "LDA": 1.22, "HSE06": 2.42}, "last_filled_and_first_empty_levels'_shifts_from_the_wurtzite_phase_eV": {"HSE06": [0.81, -0.41]}}}, "r²SCAN+rVV10_structure_of_the_wurtzite_phase": {"cell_A": [[10.356, 0.0, 0.0], [0.0, 11.958, 0.0], [0.0, 0.0, 9.695]], "fractional_positions": {"Al": "0.0017 0.0032 0.0073; 0.1634 0.2459 0.0158; 0.9905 0.1547 0.2510; 0.1680 0.4116 0.2477; 0.9946 0.0008 0.5064; 0.9970 0.1545 0.7595; 0.0036 0.4870 0.0139; 0.1589 0.9241 0.2593; 0.0085 0.5116 0.5034; 0.1618 0.7566 0.5143; 0.9957 0.6759 0.7639; 0.1572 0.9232 0.7516; 0.3455 0.1663 0.2601; 0.5033 0.4040 0.2668; 0.5153 0.2472 0.5066; 0.3345 0.4946 0.0219; 0.4980 0.7561 0.0094; 0.4998 0.9214 0.2521; 0.4894 0.7541 0.5022; 0.4920 0.9182 0.7629; 0.8444 0.2413 0.0092; 0.6673 0.1691 0.2481; 0.8327 0.2368 0.5014; 0.6769 0.1594 0.7640; 0.8301 0.7602 0.0123; 0.8359 0.9290 0.2488; 0.6646 0.4951 0.5013; 0.8454 0.9199 0.7675", "Y": "0.1596 0.2445 0.4773; 0.1699 0.4186 0.7506; 0.0089 0.6687 0.2281; 0.6663 0.0084 0.4990; 0.8456 0.4036 0.7314; 0.6655 0.4955 0.9909; 0.8399 0.7539 0.4858; 0.6661 0.6801 0.7424", "Sc": "0.1661 0.7597 0.9779; 0.3225 0.0019 0.0031; 0.4961 0.2493 0.9911; 0.3325 0.9897 0.4871; 0.3291 0.1603 0.7387; 0.4964 0.4108 0.7279; 0.3317 0.6806 0.2372; 0.3342 0.5091 0.4743; 0.3332 0.6724 0.7417; 0.6690 0.9980 0.9907; 0.8364 0.4033 0.2531; 0.6551 0.6698 0.2429", "N": "0.0024 0.0011 0.2010; 0.1682 0.2426 0.2196; 0.9773 0.1518 0.4434; 0.1560 0.4282 0.4526; 0.9978 0.9999 0.7043; 0.1470 0.2348 0.7072; 0.0019 0.1633 0.9602; 0.1702 0.4140 0.9861; 0.0103 0.4832 0.2070; 0.1770 0.7787 0.1895; 0.0241 0.6643 0.4572; 0.1466 0.9136 0.4569; 0.0039 0.5280 0.7006; 0.1533 0.7616 0.7226; 0.9851 0.6593 0.9700; 0.1507 0.9305 0.9454; 0.3301 0.0055 0.2278; 0.5011 0.2478 0.2094; 0.3611 0.1660 0.4616; 0.5117 0.4056 0.4676; 0.3284 0.9878 0.7125; 0.5194 0.2325 0.7082; 0.3176 0.1719 0.9581; 0.4751 0.4162 0.9478; 0.3389 0.4868 0.2248; 0.4964 0.7687 0.2028; 0.3247 0.6889 0.4645; 0.4981 0.9028 0.4448; 0.3407 0.5092 0.6860; 0.4889 0.7720 0.6977; 0.3448 0.6579 0.9746; 0.4902 0.9089 0.9577; 0.6627 0.0060 0.2167; 0.8354 0.2308 0.2027; 0.6708 0.1893 0.4414; 0.8401 0.4156 0.4760; 0.6678 0.9943 0.7404; 0.8356 0.2152 0.6957; 0.6834 0.1736 0.9574; 0.8564 0.3992 0.9717; 0.6560 0.4883 0.2225; 0.8243 0.7694 0.2145; 0.6423 0.6566 0.4693; 0.8479 0.9307 0.4418; 0.6650 0.4961 0.7109; 0.8537 0.7682 0.7186; 0.6655 0.6875 0.9819; 0.8498 0.9161 0.9645"}}, "run_times": ["one phase's search with PET-MAD, and its r²SCAN+rVV10 relaxations in our DFT code, 2 runs (96 atoms): 200 to 244 s each on 8 vCPUs (AMD EPYC).", "one phase's r²SCAN+rVV10 relaxations in our DFT code as a clamped film, with starts and steps from PET-MAD (96 atoms): 336 s on 8 vCPUs (Intel Xeon).", "one route's r²SCAN+rVV10 relaxations and elastic bands in our DFT code, with starts and steps from PET-MAD (96 atoms): 622 s on 8 vCPUs (AMD EPYC).", "r²SCAN+rVV10 single points in our DFT code, with a search for lower electronic states and Bader charges (96 atoms): 1,260 s on 8 vCPUs (Intel Xeon).", "the phases, bands and saddle relaxed again in r²SCAN, in our DFT code, with steps from PET-MAD (96 atoms): 1,250 s on 8 vCPUs (Intel Xeon).", "r²SCAN single points in our DFT code, with a search for lower electronic states (96 atoms): 532 s on 8 vCPUs (Intel Xeon).", "the phases, bands and saddle relaxed again in PBEsol, in our DFT code, with steps from PET-MAD (96 atoms): 951 s on 8 vCPUs (Intel Xeon).", "PBEsol single points in our DFT code, with a search for lower electronic states (96 atoms): 136 s on 8 vCPUs (Intel Xeon).", "the phases, bands and saddle relaxed again in LDA, in our DFT code, with steps from PET-MAD (96 atoms): 1,155 s on 8 vCPUs (Intel Xeon).", "LDA single points in our DFT code, with a search for lower electronic states (96 atoms): 47 s on 8 vCPUs (AMD EPYC 9755).", "HSE06 single points in our DFT code, with a search for lower electronic states (96 atoms): 28 s on one H100."]}